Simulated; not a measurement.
{"formula": "Sc5C", "space_group": "R-3m", "property": "relaxed structure and formation energy", "method": {"name": "r²SCAN", "program": "dft", "known_error": "On alloys and other crystals with few anions or none in our tests, it missed measured formation enthalpies by 0.05 eV per atom and volumes by 1.5% on average. Its competing phases and elements may have used any of our builds. Put on one zero, their energies agreed within 0.13 meV per atom in nine of ten, but about one magnetic run in fifty ended in another state."}, "notes": ["A learned potential took the relaxation's first steps, and DFT finished it. No distortion of lower symmetry was looked for, except any that an order of spins or orbitals brings, so the crystal may be unstable against one.", "The hull is built from a list of measured and predicted phases of these elements, in the same method. Most of those were relaxed by a learned potential and then loosely by DFT, which in a few left the potential's cell as it was.", "In our tests the cohesive energies of 22 transition metals missed by 0.4 eV per atom on average, and a compound carries its elements' errors in proportion.", "The states at the Fermi level are averaged over about 0.1 eV.", "A label such as Sc1 counts that element's sites, in the structure's order.", "The formation energy is relative to hcp Sc (ferromagnetic in r²SCAN, unlike the real metal; the moments lower that metal by about 40 meV per Sc atom) and graphite.", "Our list of phases has no other structure of this formula, so none was compared.", "r²SCAN can give a metal moments that are too large, or that the real one lacks, and can choose the wrong order."], "caution": "Some of these results are doubtful; see the notes after them.", "structure": {"cell": {"a": 3.326, "c": 40.743}, "sites": [["Sc", "3a", 0, 0, 0], ["Sc", "6c", 0, 0, 0.1967], ["Sc", "6c", 0, 0, 0.3985], ["C", "3b", 0, 0, 0.5]], "relaxed_in": "r²SCAN", "before_relaxation": {"source": "a calculated one, made by putting other elements into a structure from the Materials Project or the Crystallography Open Database and relaxing it with the learned potential PET-OMat", "space_group": "R-3m", "cell": {"a": 3.31, "c": 40.635}, "sites": [["Sc", "3a", 0, 0, 0], ["Sc", "6c", 0, 0, 0.197], ["Sc", "6c", 0, 0, 0.3978], ["C", "3b", 0, 0, 0.5]]}}, "values": {"formation_energy_eV_per_atom": -0.252, "energy_above_hull_meV_per_atom": 38, "cohesive_energy_eV_per_atom": 4.88, "band_gap_eV": 0.0, "states_at_fermi_level_per_eV_per_atom": 0.72, "unenhanced_sommerfeld_coefficient_mJ_per_K2_per_mol_of_atoms": 1.69, "density_g_per_cm3": 3.02, "volume_Å3_per_atom": 21.69, "magnetic_order": "ferromagnetic", "kind_of_order_is_decided_in_this_method": false, "net_moment_μB_per_formula_unit": 2.35, "dimensions_of_bonding": 3, "is_polar": false, "nearest_neighbours_Å": {"Sc–C": 2.28, "Sc–Sc": 3.11}, "neighbours": {"Sc1": "12 Sc (6 at 3.28 and 6 at 3.33 Å) [cuboctahedron]", "Sc2": "3 C at 2.28 Å and 12 Sc (3 at 3.11, 6 at 3.33 and 3 at 3.49 Å)", "Sc3": "12 Sc (3 at 3.28, 6 at 3.33 and 3 at 3.49 Å) [cuboctahedron]", "C": "6 Sc at 2.28 Å [CSc₆ octahedron, angles 86 to 94°]"}, "lowest_mixture_of_other_formulas": [{"formula": "Sc2C", "space_group": "R-3m", "share_of_atoms": 0.5, "formation_energy_eV_per_atom": -0.579, "structure_is_by_analogy": true}, {"formula": "Sc", "share_of_atoms": 0.5}], "energy_above_that_mixture_meV_per_atom": 38}, "notes_on_the_results": {"notes": ["Through its 3 C, Sc2 shares edges with 3 Sc, and corners with 9 Sc (Sc–C–Sc 94 to 180°).", "The magnetic order is undecided, since the lowest states are too close to rank with confidence."]}, "run_times": {"relaxation_and_ground_state": ["The learned potential PET-MAD, first guess at the structure, which DFT may not use (6 atoms): 8 s on 4 vCPUs (AMD EPYC).", "r²SCAN single point, 11 runs: from 5 s (6 atoms, 242 k-points, light settings) to 1.7 min (6 atoms, 1,024 k-points, spin-polarised) on 4 vCPUs, summing to 4.7 min.", "r²SCAN single point, 2 runs (spin-polarised, light settings): 11 s (6 atoms, 1,600 k-points) and 3.7 min (24 atoms, 400 k-points) on 16 vCPUs (AMD EPYC).", "r²SCAN relaxation (6 atoms, 361 k-points, spin-polarised, 5 steps): 14 s on 4 vCPUs (AMD EPYC 9R45).", "r²SCAN relaxation (6 atoms, 361 k-points, spin-polarised, 5 steps): 18 s on 16 vCPUs (AMD EPYC).", "r²SCAN single point, 3 runs (spin-polarised, light settings): from 19 s (6 atoms, 242 k-points) to 1.7 min (12 atoms, 121 k-points) on 4 vCPUs (Intel Xeon 6975P-C), summing to 3.0 min.", "r²SCAN single point, 3 runs (12 atoms, spin-polarised, light settings): from 28 s to 47 s (both of those: 200 k-points) on 16 vCPUs, summing to 1.8 min.", "r²SCAN single point with band energies (6 atoms, 1,024 k-points, bands at 165 k-points, spin-polarised): 29 s on 4 vCPUs (AMD EPYC 9R45).", "Together these used 2.2 vCPU-hours."]}}